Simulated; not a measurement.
{"formula": "SrMg3SiN4", "space_group": "I4_1/a", "property": "vacancy", "of": {"defect": "N vacancy", "site": ["N", "16f", 0.0804, 0.0749, 0.6856], "charge": 0}, "method": {"name": "r²SCAN supercell, relaxed in a fixed cell", "program": "dft", "known_error": "In 25 pure metals the vacancy's energy was 0.3 eV from the measured one on average and up to 1.1 eV off, and five vacancies other than O's in compounds with a gap were 0.2 to 1.1 eV too low; no alloy or metallic compound was checked, and of magnetic compounds only two oxides, whose O vacancies were 0.3 and 0.9 eV too high."}, "notes": ["It is in a supercell of 72 atoms that repeats every 10.6 Å.", "In the compound the chemical potential of N is at most its element's, and wherever it is lower, the vacancy costs less by as much.", "Only the neutral defect was calculated, though in a crystal with a gap a charged one may cost less.", "An element's sites are numbered in the order in which the structure lists them.", "The remaining notes are on the crystal's structure and ground state.", "The gap in r²SCAN is typically 20 to 30% too narrow, by our tests."], "structure": {"origin_choice": 2, "cell": {"a": 11.519, "c": 13.543}, "sites": [["Sr", "16f", 0.2393, 0.0113, 0.3248], ["Mg", "16f", 0.0032, 0.3898, 0.8204], ["Mg", "16f", 0.0213, 0.4104, 0.5604], ["Mg", "16f", 0.0264, 0.4044, 0.0621], ["Si", "16f", 0.0358, 0.427, 0.3064], ["N", "16f", 0.0436, 0.096, 0.4171], ["N", "16f", 0.0531, 0.0767, 0.2001], ["N", "16f", 0.0804, 0.0749, 0.6856], ["N", "16f", 0.0934, 0.086, 0.9485]], "relaxed_in": "r²SCAN", "starting_structure": "a measured one from the Crystallography Open Database"}, "values": {"formation_energy_with_its_atom_put_in_its_element_eV": 4.43, "the_same_with_no_atom_moved_eV": 4.81, "element_as": "N₂ molecules", "change_of_net_moment_muB": 1.0}, "ground_state": {"method": "r²SCAN", "program": "dft", "energy_above_hull_meV_per_atom": 0, "magnetic_order": "none"}, "notes_on_the_results": {"notes": ["Of the sites that DFT relaxed, the cheapest is N3.", "Relaxing moves the nearest atoms: 1 Si by 0.05 Å outwards; 3 Mg by 0.01 Å inwards on average.", "The crystal's gap in r²SCAN is 3.16 eV, and the vacancy leaves 2.0 electrons in it, about 0.5 eV above the valence band, and 1.0 electrons in it, about 2.2 eV above the valence band.", "A learned potential (PET-OMat) gave DFT its first guesses, and found no other low minimum by pushing the atoms around this vacancy. Also relaxed: N1, 0.29 eV higher (its largest move is N's 0.16 Å and its highest filled level lies about 2.3 eV above the valence band); N4, 0.36 eV higher (its largest move is Mg's 0.30 Å and its highest filled level lies about 2.5 eV above the valence band); N2, 0.41 eV higher (its largest move is Sr's 0.25 Å and its highest filled level lies about 2.5 eV above the valence band)."]}, "run_times": {"this_property": ["The learned potential PET-OMat, relaxations of a supercell with a vacancy (71 atoms, 4 defect positions): 65 s on 16 vCPUs (Intel Xeon).", "r²SCAN relaxation in a fixed cell, 9 runs (2×2×2 k-mesh): from 28 s (72 atoms, 5 steps) to 89 s (71 atoms, spin-polarised, 6 steps) on 16 vCPUs (Intel Xeon), summing to 7.2 min.", "r²SCAN single point, 13 runs (71 atoms, spin-polarised): from 23 s to 62 s (both of those: 2×2×2 k-mesh) on 16 vCPUs, summing to 8.5 min.", "r²SCAN single point, 2 runs (72 atoms): 19 s (2×2×2 k-mesh) and 28 s (16 k-points) on 4 vCPUs.", "Together these used 4.5 vCPU-hours.", "Its runs, timed or not, include those on the perfect crystal, but not any shared ones behind its element's energy."]}}